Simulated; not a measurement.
{"formula": "Mg4MnSe5", "space_group": "I-4", "property": "band gap and magnetic moments under pressure", "method": {"name": "r²SCAN+rVV10, from cells of slightly less and more volume with the shape and atoms relaxed, at 0 K", "program": "dft", "known_error": "In our tests of r²SCAN on nine mostly stiff crystals without moments, the gap's dE/d ln V was on average 1.0 eV from the measured one and its dE/dP 7 meV per GPa, though a soft crystal's error per GPa can be many times that, and those tests say nothing of a magnet's slopes."}, "notes": ["The remaining notes are on the crystal's structure and ground state.", "Without a U, the gap in r²SCAN+rVV10 of a compound with moments on an open d shell can be several times too narrow.", "r²SCAN+rVV10 can choose the wrong magnetic order, or give one to a crystal that really has none."], "caution": "The crystal's structure or ground state is in some doubt; see the notes after the results.", "structure": {"cell": {"a": 9.348, "c": 5.913}, "sites": [["Mg", "8g", 0.1002, 0.2994, 0.4993], ["Mn", "2a", 0, 0, 0], ["Se", "2c", 0, 0.5, 0.25], ["Se", "8g", 0.0988, 0.8013, 0.7525]], "relaxed_in": "r²SCAN+rVV10", "starting_structure": "a calculated one, made by putting other elements into a structure from the Materials Project or the Crystallography Open Database and relaxing it with the learned potential PET-OMat"}, "values": {"gap_slope_with_pressure_meV_per_GPa": 65.0, "gap_slope_with_log_volume_eV": -3.37, "least_direct_gap_slope_with_log_volume_eV": -3.38, "log_moment_slope_with_log_volume": 0.02, "hydrostatic_bulk_modulus_GPa": 51.8}, "ground_state": {"method": "r²SCAN+rVV10", "program": "dft", "energy_above_hull_meV_per_atom": 31, "band_gap_eV": 2.8, "magnetic_order": "antiferromagnetic", "kind_of_order_is_decided_in_this_method": false}, "notes_on_the_results": {"notes": ["With 2% less and more volume (steps of 0.02 in ln V), and the shape and atoms relaxed, in the same magnetic order, the pressure changes by +1.08 and −0.99 GPa, which is a bulk modulus of 51.8 GPa. Each 1% of volume changes a by 0.34% and c by 0.33%.", "The r²SCAN+rVV10 gap changes by +68 meV when squeezed and by −67 meV when stretched, so dE/d ln V is −3.37 eV and dE/dP is 65.0 meV per GPa.", "The gap stays direct, so the least direct gap has nearly the same slope.", "The integral of the spin density's size, which is 0.50 μB per atom, changes by −0.04% when squeezed and by +0.04% when stretched, so d ln m/d ln V is 0.02.", "The remaining notes are on the crystal's structure and ground state.", "The magnetic order is undecided, since the lowest states are too close to rank with confidence.", "The gap depends on the order: in r²SCAN+rVV10 and on the same k-points, another state, with a net moment of 5.0 μB per formula unit, has a gap that is 0.21 eV narrower."]}, "run_times": {"this_property": ["r²SCAN+rVV10 relaxation in a fixed cell, 9 runs (20 atoms, 84 k-points, spin-polarised): from 44 s (1 step) to 1.9 min (4 steps) on 16 vCPUs (AMD EPYC), summing to 11 min.", "r²SCAN+rVV10 single point with band energies, 3 runs (20 atoms, 84 k-points, spin-polarised): from 82 s (bands at 53 k-points) to 90 s (bands at 80 k-points) on 16 vCPUs (AMD EPYC), summing to 4.2 min.", "Together these used 4.1 vCPU-hours."]}}